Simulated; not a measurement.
{"formula": "BaAg6F12", "space_group": "R-3m", "property": "altermagnetism and spin splitting", "method": {"name": "r²SCAN", "program": "dft", "known_error": "Its classing of a given order agreed with a second analysis for all 137 antiferromagnets in our tests, so it is as sure as the calculated order and structure."}, "notes": ["These values belong to the calculated collinear order, which may well not be the real one, and another order would have others.", "The remaining notes are on the crystal's structure and ground state.", "r²SCAN can choose the wrong magnetic order, or give one to a crystal that really has none."], "caution": "The crystal's structure or ground state is in some doubt; see the notes after the results.", "structure": {"cell": {"a": 11.187, "c": 7.666}, "sites": [["Ag", "18h", 0.1249, 0.8751, 0.6556], ["Ba", "3a", 0, 0, 0], ["F", "18f", 0.2468, 0, 0], ["F", "18h", 0.0824, 0.9176, 0.3244]], "relaxed_in": "r²SCAN", "starting_structure": "a calculated one from the Alexandria database"}, "values": {"is_altermagnet": false, "largest_spin_moment_within_a_sphere_μB": 0.22}, "ground_state": {"method": "r²SCAN", "program": "dft", "energy_above_hull_meV_per_atom": 16, "magnetic_order": "antiferromagnetic"}, "notes_on_the_results": {"notes": ["In the calculated order, spins are opposed in all of the Ag–Ag pairs at 3.17 Å and in 1/3 at 3.40 Å. The real crystal's pattern can be another.", "It isn't an altermagnet, since an inversion takes one spin's atoms to the other's, which makes the two spins' bands the same at every k-point. None of the orders that were searched is one.", "The remaining notes are on the crystal's structure and ground state.", "In r²SCAN, a gap as narrow as this crystal's is often half the real one, or less."]}}